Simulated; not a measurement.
{"formula": "ScRuIrSi2", "space_group": "I-4m2", "property": "optical response and colour of a metal", "method": {"name": "r²SCAN", "program": "dft", "known_error": "In our tests on 21 metals, its reflectance near 633 nm missed the measured one by 4 percentage points in the median, but by 19 to 28 in copper, TiN and AuAl₂, and in an earlier test by 38 in VN."}, "notes": ["The spectrum is that of independent particles, without local fields or spin–orbit coupling. The free electrons' damping isn't calculated, but taken as 0.1 eV. The transitions between bands are smeared by 0.1 eV, and their lifetimes, which would smooth peaks and dips, are left out.", "A reflectance is a flat surface's at normal incidence, and the colour is that of its mirror reflection in daylight. They and ε are means over polarisations. The film is free-standing and has that mean ε, and the sunlight is AM1.5G. The sphere is far smaller than the wavelength, and a value for a range is a mean over photon energy.", "The lowest plasmon is taken as the first energy at which ε₁ rises through zero with an ε₂ under 2, or under 5 if that zero is sharp. The strongest peak of energy loss can lie far higher. Over 8 eV ε₁ often grazes zero, so the plasmon can be many eV wide, and another zero could have counted. Its energy hasn't been tested against measurement."], "structure": {"cell": {"a": 4.061, "c": 9.474}, "sites": [["Sc", "2a", 0, 0, 0], ["Ru", "2c", 0, 0.5, 0.25], ["Ir", "2d", 0, 0.5, 0.75], ["Si", "4e", 0, 0, 0.3755]], "relaxed_in": "r²SCAN", "starting_structure": "a calculated one from the Alexandria database"}, "values": {"unscreened_plasma_energy_of_free_electrons_eV": 4.98, "least_unscreened_plasma_energy_over_polarisations_eV": 4.39, "polarisation_of_plasmon_and_onset": "along c", "lowest_plasmon_eV": 18.58, "interband_onset_eV": null, "reflectance_percent": {"450 nm": 40, "550 nm": 48, "633 nm": 47, "650 nm": 47}, "permittivity_at_633_nm": {"ε1": 8.0, "ε2": 15}, "interband_ε2": {"0.5 eV": 15, "0.75 eV": 31, "1 eV": 30, "1.25 eV": 9.2, "1.5 eV": 8.9, "2 eV": 16, "3 eV": 12, "5 eV": 8.9}, "colour_CIELAB": {"L*": 74, "a*": -2, "b*": 7, "C*": 7}, "sunlight_absorbed_by_an_opaque_piece_percent": 47, "daylight_through_a_10_nm_film_percent": 27, "width_of_hyperbolic_range_eV": 0.0, "absorption_of_a_small_sphere_in_water_um2_per_um3": {"400 to 700 nm": 16, "700 to 1350 nm": 7.1}, "mean_interband_ε2_from_800_to_2500_nm": 20}, "ground_state": {"method": "r²SCAN", "program": "dft", "energy_above_hull_meV_per_atom": 12, "magnetic_order": "none"}, "notes_on_the_results": {"notes": ["The free electrons' plasma energy is 4.98 eV (4.4 across c and 6.0 along c). The plasmon is given for light polarised along c, where the crystal conducts best. That polarisation's ε₁ first rises through zero at 2.32 eV, but with an ε₂ of 7.9 that is too damped to count as a plasmon. The lowest zero that is sharp, or has little loss, is the plasmon at 18.58 eV.", "Up to 8 eV, the mean ε₂ of the transitions between bands has local peaks of 34 at 0.9 eV and 19 at 2.2 eV. For light polarised along c, the ε₂ of the transitions between bands is already over 1 at 0.3 eV, the lowest energy that is looked at, so no onset is given. A clear window, in which it stays under 1 just above the plasmon, is looked for only where the plasmon lies under 5 eV.", "At 633 nm, by axis, ε is 13 + 19i across c and −2.0 + 8.6i along c. Depending on the polarisation, it reflects 48% across c and 45% along c, a contrast of 2 points by the unrounded values.", "Between 0.5 and 5 eV, a small sphere of it in water absorbs with its most prominent peak at 1.21 eV, where its cross-section for each volume is 8.4 μm² per μm³ and ε is −1.5 + 10i for the polarisation that absorbs most. By 5 eV that cross-section has risen further, to 45. The sphere's plasmon needs ε₁ near −3.5 and a small ε₂.", "From 1.24 eV to 2.31 eV, ε₁ is negative for one polarisation and positive for another, and that is the widest of several such stretches. But to count as hyperbolic it has to be larger in size than ε₂ in both, and no such range is 0.05 eV wide. Within that stretch it comes nearest at 1.61 eV, where ε is 12 + 12i across c and −7.9 + 8.1i along c."]}, "run_times": {"this_property": ["r²SCAN single point with independent-particle optics (5 atoms, 864 k-points, 67 bands, k·p interpolation between the k-points): 71 s on 4 vCPUs (AMD EPYC)."]}}